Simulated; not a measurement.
{"series": "the reactions of one O vacancy (at O176, a vacancy of O) in a stack of La-doped HfO₂/SiO₂ on Si(001), by the reagent", "what_changes": "the reagent", "about": "These values are gathered from the members' own records, and the series may have further members that aren't given here. A pair of members is compared in the methods that have both. The methods disagree on it if two put it in opposite orders, each by more than any stated margin, and it's otherwise too close to tell if one is within that margin. Signs are counted likewise. A percentage is null where the mean size is within the margin. Agreement between methods doesn't show that they're right.", "quantities": [{"quantity": "the barrier from the start, in eV", "methods_and_checks": [{"for": ["H that leaves"], "about": "Plane-wave PAW DFT, with waves that fade out about a cutoff of 510 eV and end at 561, the one k-point (¼, ¼, ¼) and 0.01 eV of Gaussian smearing. A learned potential proposed each route, and r²SCAN and HSE06 each relaxed its ends and its elastic band, unless a member's note says otherwise. The other hybrids are single points on HSE06's path, and the other functionals on r²SCAN's. Each member has its own lowest route, so the partner atoms can differ, as well as what the series changes. A route has a start and an end. Each is this route's own local minimum, with the reactants or the products side by side, and their lowest form can lie well under it. Against 10 measured activation energies of H₂'s reaction with dangling bonds and of the H's loss, with zero-point terms, HSE06 was 0.35 eV off on average (16% of their size). That missed our marks, but beat predicting no change between like cases. The others' mean misses were: HISS 0.36 eV (17%), r²SCAN 0.39 eV (18%). At the Si and Ge of a channel, its barriers counted from H₂ in the gas were on average 0.33 eV too low (21%), and its energies to free an H atom 0.48 eV too high (18%). Some of the measured barriers count from H₂ dissolved in the oxide, which could move that first error by 0.1 eV (6%) either way. Those are all in Si, SiGe, SiC or SiO₂, and no other material's, passivant's or step's energy was checked."}, {"for": ["H₂"], "about": "Plane-wave PAW DFT, with waves that fade out about a cutoff of 510 eV and end at 561, the one k-point (¼, ¼, ¼) and 0.01 eV of Gaussian smearing. A learned potential proposed each route, and r²SCAN and HSE06 each relaxed its ends and its elastic band, unless a member's note says otherwise. The other hybrids are single points on HSE06's path, and the other functionals on r²SCAN's. Each member has its own lowest route, so the partner atoms can differ, as well as what the series changes. A route has a start and an end. Each is this route's own local minimum, with the reactants or the products side by side, and their lowest form can lie well under it. A site alone was relaxed once from the clean stack's structure, with no search for lower forms. Against 10 measured activation energies of H₂'s reaction with dangling bonds and of the H's loss, with zero-point terms, HSE06 was 0.35 eV off on average (16% of their size). That missed our marks, but beat predicting no change between like cases. The others' mean misses were: HISS 0.36 eV (17%), r²SCAN 0.39 eV (18%). At the Si and Ge of a channel, its barriers counted from H₂ in the gas were on average 0.33 eV too low (21%), and its energies to free an H atom 0.48 eV too high (18%). Some of the measured barriers count from H₂ dissolved in the oxide, which could move that first error by 0.1 eV (6%) either way. Those are all in Si, SiGe, SiC or SiO₂, and no other material's, passivant's or step's energy was checked."}], "members": [{"member": "H that leaves", "note": "The step is H in the O vacancy → the vacancy + H on a nearby anion, in a cell of charge +1.", "HSE06": 1.76, "HISS": 1.94, "r²SCAN": 1.81}, {"member": "H₂", "note": "The step is the O vacancy + H₂ → 2 H on its cations. In HSE06 and r²SCAN the step between the relaxed ends differs from its name, as Si213–H288 also forms. The two paths differ in whether O166–La245 changes, so some of the functionals' spread may come from that.", "HSE06": 0.29, "HISS": 0.33, "r²SCAN": 0.26, "r²SCAN+rVV10": 0.27, "RPBE": 0.31}], "agreement": {"margin": 0.05, "all methods": {"on_each_member's_sign": {"agree": 2, "disagree": 0}, "on_each_pair's_order": {"agree": 1, "disagree": 0}}, "HISS against HSE06": {"on_each_member's_sign": {"agree": 2, "disagree": 0}, "on_each_pair's_order": {"agree": 1, "disagree": 0}, "mean_difference": 0.11, "mean_absolute_difference_as_percent_of_the_mean_size": 10.7, "mean_absolute_difference_in_changes_between_members_as_percent_of_their_mean_size": 9.5}, "r²SCAN against HSE06": {"on_each_member's_sign": {"agree": 2, "disagree": 0}, "on_each_pair's_order": {"agree": 1, "disagree": 0}, "mean_difference": 0.01, "mean_absolute_difference_as_percent_of_the_mean_size": 3.9, "mean_absolute_difference_in_changes_between_members_as_percent_of_their_mean_size": 5.4}}}, {"quantity": "the reverse barrier, in eV", "methods_and_checks": [{"for": ["H that leaves"], "about": "Plane-wave PAW DFT, with waves that fade out about a cutoff of 510 eV and end at 561, the one k-point (¼, ¼, ¼) and 0.01 eV of Gaussian smearing. A learned potential proposed each route, and r²SCAN and HSE06 each relaxed its ends and its elastic band, unless a member's note says otherwise. The other hybrids are single points on HSE06's path, and the other functionals on r²SCAN's. Each member has its own lowest route, so the partner atoms can differ, as well as what the series changes. A route has a start and an end. Each is this route's own local minimum, with the reactants or the products side by side, and their lowest form can lie well under it. Against 10 measured activation energies of H₂'s reaction with dangling bonds and of the H's loss, with zero-point terms, HSE06 was 0.35 eV off on average (16% of their size). That missed our marks, but beat predicting no change between like cases. The others' mean misses were: HISS 0.36 eV (17%), r²SCAN 0.39 eV (18%). At the Si and Ge of a channel, its barriers counted from H₂ in the gas were on average 0.33 eV too low (21%), and its energies to free an H atom 0.48 eV too high (18%). Some of the measured barriers count from H₂ dissolved in the oxide, which could move that first error by 0.1 eV (6%) either way. Those are all in Si, SiGe, SiC or SiO₂, and no other material's, passivant's or step's energy was checked."}, {"for": ["H₂"], "about": "Plane-wave PAW DFT, with waves that fade out about a cutoff of 510 eV and end at 561, the one k-point (¼, ¼, ¼) and 0.01 eV of Gaussian smearing. A learned potential proposed each route, and r²SCAN and HSE06 each relaxed its ends and its elastic band, unless a member's note says otherwise. The other hybrids are single points on HSE06's path, and the other functionals on r²SCAN's. Each member has its own lowest route, so the partner atoms can differ, as well as what the series changes. A route has a start and an end. Each is this route's own local minimum, with the reactants or the products side by side, and their lowest form can lie well under it. A site alone was relaxed once from the clean stack's structure, with no search for lower forms. Against 10 measured activation energies of H₂'s reaction with dangling bonds and of the H's loss, with zero-point terms, HSE06 was 0.35 eV off on average (16% of their size). That missed our marks, but beat predicting no change between like cases. The others' mean misses were: HISS 0.36 eV (17%), r²SCAN 0.39 eV (18%). At the Si and Ge of a channel, its barriers counted from H₂ in the gas were on average 0.33 eV too low (21%), and its energies to free an H atom 0.48 eV too high (18%). Some of the measured barriers count from H₂ dissolved in the oxide, which could move that first error by 0.1 eV (6%) either way. Those are all in Si, SiGe, SiC or SiO₂, and no other material's, passivant's or step's energy was checked."}], "members": [{"member": "H that leaves", "note": "The step is H in the O vacancy → the vacancy + H on a nearby anion, in a cell of charge +1.", "HSE06": 0.13, "HISS": 0.15, "r²SCAN": 0.06}, {"member": "H₂", "note": "The step is the O vacancy + H₂ → 2 H on its cations. In HSE06 and r²SCAN the step between the relaxed ends differs from its name, as Si213–H288 also forms. The two paths differ in whether O166–La245 changes, so some of the functionals' spread may come from that.", "HSE06": 0.66, "HISS": 0.77, "r²SCAN": 0.64, "r²SCAN+rVV10": 0.65, "RPBE": 0.54}], "agreement": {"margin": 0.05, "all methods": {"on_each_member's_sign": {"agree": 2, "disagree": 0}, "on_each_pair's_order": {"agree": 1, "disagree": 0}}, "HISS against HSE06": {"on_each_member's_sign": {"agree": 2, "disagree": 0}, "on_each_pair's_order": {"agree": 1, "disagree": 0}, "mean_difference": 0.065, "mean_absolute_difference_as_percent_of_the_mean_size": 16.5, "mean_absolute_difference_in_changes_between_members_as_percent_of_their_mean_size": 17.0}, "r²SCAN against HSE06": {"on_each_member's_sign": {"agree": 2, "disagree": 0}, "on_each_pair's_order": {"agree": 1, "disagree": 0}, "mean_difference": -0.045, "mean_absolute_difference_as_percent_of_the_mean_size": 11.4, "mean_absolute_difference_in_changes_between_members_as_percent_of_their_mean_size": 9.4}}}, {"quantity": "the reaction energy, in eV", "methods_and_checks": [{"for": ["H that leaves"], "about": "Plane-wave PAW DFT, with waves that fade out about a cutoff of 510 eV and end at 561, the one k-point (¼, ¼, ¼) and 0.01 eV of Gaussian smearing. A learned potential proposed each route, and r²SCAN and HSE06 each relaxed its ends and its elastic band, unless a member's note says otherwise. The other hybrids are single points on HSE06's path, and the other functionals on r²SCAN's. Each member has its own lowest route, so the partner atoms can differ, as well as what the series changes. A route has a start and an end. Each is this route's own local minimum, with the reactants or the products side by side, and their lowest form can lie well under it. Against 10 measured activation energies of H₂'s reaction with dangling bonds and of the H's loss, with zero-point terms, HSE06 was 0.35 eV off on average (16% of their size). That missed our marks, but beat predicting no change between like cases. The others' mean misses were: HISS 0.36 eV (17%), r²SCAN 0.39 eV (18%). At the Si and Ge of a channel, its barriers counted from H₂ in the gas were on average 0.33 eV too low (21%), and its energies to free an H atom 0.48 eV too high (18%). Some of the measured barriers count from H₂ dissolved in the oxide, which could move that first error by 0.1 eV (6%) either way. Those are all in Si, SiGe, SiC or SiO₂, and no other material's, passivant's or step's energy was checked."}, {"for": ["H₂"], "about": "Plane-wave PAW DFT, with waves that fade out about a cutoff of 510 eV and end at 561, the one k-point (¼, ¼, ¼) and 0.01 eV of Gaussian smearing. A learned potential proposed each route, and r²SCAN and HSE06 each relaxed its ends and its elastic band, unless a member's note says otherwise. The other hybrids are single points on HSE06's path, and the other functionals on r²SCAN's. Each member has its own lowest route, so the partner atoms can differ, as well as what the series changes. A route has a start and an end. Each is this route's own local minimum, with the reactants or the products side by side, and their lowest form can lie well under it. A site alone was relaxed once from the clean stack's structure, with no search for lower forms. Against 10 measured activation energies of H₂'s reaction with dangling bonds and of the H's loss, with zero-point terms, HSE06 was 0.35 eV off on average (16% of their size). That missed our marks, but beat predicting no change between like cases. The others' mean misses were: HISS 0.36 eV (17%), r²SCAN 0.39 eV (18%). At the Si and Ge of a channel, its barriers counted from H₂ in the gas were on average 0.33 eV too low (21%), and its energies to free an H atom 0.48 eV too high (18%). Some of the measured barriers count from H₂ dissolved in the oxide, which could move that first error by 0.1 eV (6%) either way. Those are all in Si, SiGe, SiC or SiO₂, and no other material's, passivant's or step's energy was checked."}], "members": [{"member": "H that leaves", "note": "The step is H in the O vacancy → the vacancy + H on a nearby anion, in a cell of charge +1.", "HSE06": 1.63, "HISS": 1.8, "r²SCAN": 1.75}, {"member": "H₂", "note": "The step is the O vacancy + H₂ → 2 H on its cations. In HSE06 and r²SCAN the step between the relaxed ends differs from its name, as Si213–H288 also forms. The two paths differ in whether O166–La245 changes, so some of the functionals' spread may come from that.", "HSE06": -0.37, "HISS": -0.45, "r²SCAN": -0.38, "r²SCAN+rVV10": -0.38, "RPBE": -0.23}], "agreement": {"margin": 0.05, "all methods": {"on_each_member's_sign": {"agree": 2, "disagree": 0}, "on_each_pair's_order": {"agree": 1, "disagree": 0}}, "HISS against HSE06": {"on_each_member's_sign": {"agree": 2, "disagree": 0}, "on_each_pair's_order": {"agree": 1, "disagree": 0}, "mean_difference": 0.045, "mean_absolute_difference_as_percent_of_the_mean_size": 12.5, "mean_absolute_difference_in_changes_between_members_as_percent_of_their_mean_size": 12.5}, "r²SCAN against HSE06": {"on_each_member's_sign": {"agree": 2, "disagree": 0}, "on_each_pair's_order": {"agree": 1, "disagree": 0}, "mean_difference": 0.055, "mean_absolute_difference_as_percent_of_the_mean_size": 6.5, "mean_absolute_difference_in_changes_between_members_as_percent_of_their_mean_size": 6.5}}}]}